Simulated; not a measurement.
{"formula": "MgSiP2", "space_group": "I-42d", "property": "point defect", "of": {"defect": "Si vacancy"}, "method": {"name": "HSE06 supercell at one k-point, with the atoms held where r²SCAN left them after a search in PBEsol, and corrected for its size", "program": "VASP 6.6.1, with our DFT code for the band gap and the permittivities, and pydefect 0.10.1 for the correction", "known_error": "This sort of defect wasn't checked systematically, but donors' levels deeper than 0.1 eV were 0.3 eV from measured ones on average, and anion vacancies' 0.5 eV."}, "notes": ["Charges from +4 to −4 were calculated, in a supercell of 48 atoms whose images lie 10.4 Å apart. There, at one mean-value k-point, away from Γ, VASP relaxed 57 defect structures with PBEsol, and then, with r²SCAN, the best at each charge that the defect held. A relaxation stops, often at its first step in the second functional, once it is predicted to gain under 4 meV more in the first or 8 meV in the second, and that gain is counted. One that runs out of steps may have up to 50 meV left. The size correction (after Kumagai and Oba) uses a static permittivity of 10.0 to 10.4 by axis.", "At a charge of −2 or above, the vacancy's holes can bond the anions around it in many ways. So further starting structures brought those anions together, or moved one towards the empty site. The most promising new structures, if any, were also relaxed in r²SCAN, and count where it finds them clearly lower. A still lower one isn't ruled out.", "The remaining notes are on the crystal's structure and ground state.", "The gap in r²SCAN is typically 20 to 30% too narrow, by our tests."], "caution": "Some of these results are doubtful; see the notes after them.", "structure": {"cell": {"a": 5.722, "c": 10.192}, "sites": [["Mg", "4a", 0, 0, 0], ["Si", "4b", 0, 0, 0.5], ["P", "8d", 0.2927, 0.25, 0.125]], "relaxed_in": "r²SCAN", "starting_structure": "a calculated one from the Open Quantum Materials Database"}, "values": {"host_band_gap_eV": 2.0, "stable_charges": [2, 1, 0], "transition_levels": [{"charges": "+2/+1", "above_valence_band_eV": 0.85, "below_conduction_band_eV": 1.15}, {"charges": "+1/0", "above_valence_band_eV": 0.96, "below_conduction_band_eV": 1.04}]}, "ground_state": {"method": "r²SCAN", "program": "our DFT code", "energy_above_hull_meV_per_atom": 0, "magnetic_order": "none"}, "notes_on_the_results": {"notes": ["VASP then ran HSE06 on eight of the defect's structures and on the perfect cell, with the atoms held. Those are the states that were stable in r²SCAN or might become so, and the hybrid hasn't tested any other charge. The valence-band top is the perfect cell's highest level, moved by r²SCAN's step from its k-point to the true top, and the gap of 2.0 eV is HSE06's by our DFT code.", "As the Fermi level rises through the gap, the defect's charge goes from +2 to +1, then 0. (+2/+1) lies 0.85 eV above the valence-band top and 1.15 eV below the conduction-band bottom. (+1/0) lies 0.96 eV above the valence-band top and 1.04 eV below the conduction-band bottom. No negative state was found to be stable in the gap (though the crossing (0/−2) lies only 0.11 eV inside the conduction band).", "Counting from the valence-band top, the study from r²SCAN's energies, in the same gap, has (+2/+1) at 0.81 eV; (+1/0) at 0.98 eV.", "At a charge of 0, one P atom nearby moves 2.2 Å, into the empty site, and then has 3 P at 2.21 to 2.24 Å. At a charge of +1, with one unpaired electron and 48% of the atoms' spin on one Si, one P atom nearby moves 2.2 Å, into the empty site, and then has 3 P at 2.22 Å. At a charge of +2, one P atom nearby moves 2.2 Å, into the empty site, and then has 3 P at 2.22 Å.", "At a charge of 0, +1 and +2 it has in effect become P on Si's site beside a vacancy of P. No barrier to that change was calculated, so a plain vacancy may persist, with other levels. Only the nearest neighbours are listed, so longer bonds may be left out.", "The charge +1 is stable by only 0.05 eV, which is within this method's error, so it may not be stable at all."]}, "run_times": {"this_property": ["Our DFT code, r²SCAN single point (8 atoms, 75 k-points): 5 s on 4 vCPUs (AMD EPYC).", "Our DFT code, HSE06 single point with band energies (8 atoms, 75 k-points, bands at 4 k-points): 31 s on 16 vCPUs (AMD EPYC).", "Our DFT code, r²SCAN single point with band energies (8 atoms, 5×5×5 k-mesh, bands at 4 k-points): 7 s on 4 vCPUs (AMD EPYC).", "Our DFT code, r²SCAN DFPT Γ-point phonons, permittivity and Born charges with their ground state (8 atoms, 5×5×5 k-mesh, further k-points of its own for the field's response): 1.8 min on 4 vCPUs (Intel Xeon).", "pydefect, finite-size charge corrections, 71 runs: 2 to 4 s each on 4 vCPUs, summing to 2.9 min.", "Its runs, timed or not, include those on the perfect crystal, and the semilocal search for the defect's structures."]}}